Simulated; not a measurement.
{"formula": "BaSnS3", "space_group": "Cmcm", "property": "electric field gradients and quadrupole couplings", "method": {"name": "r²SCAN+rVV10", "program": "dft", "known_error": "In our tests on 74 crystals, 83 quadrupole couplings of various elements lay typically 10% from the measured ones, and within 25% four times in five, though small ones can be far off."}, "notes": ["The gradients are for atoms at rest. Vzz is the tensor's principal value of largest size. A coupling is the size of eQVzz/h, for the isotope's tabulated quadrupole moment Q (Stone, IAEA, INDC(NDS)-0833, 2021). A site's number counts its element's sites in the structure's order.", "Spin–orbit coupling is left out, which can move the gradients at and beside Sn. In our tests it moved some heavy elements' by next to nothing, and Bi's in Bi₂Se₃ by over half."], "caution": "Some of these results are doubtful; see the notes after them.", "values": {"sites": {"Ba": {"Vzz_1e21_V_per_m2": 6.5, "asymmetry": 0.14, "isotope": "137Ba", "quadrupole_coupling_size_MHz": 37.1, "highest_NQR_line_MHz": 18.6}, "Sn": {"Vzz_1e21_V_per_m2": 1.95, "asymmetry": 0.5}, "S1": {"Vzz_1e21_V_per_m2": 14.8, "asymmetry": 0.89, "Vzz_axis": "along c", "isotope": "33S", "quadrupole_coupling_size_MHz": 24.9, "highest_NQR_line_MHz": 14.0}, "S2": {"Vzz_1e21_V_per_m2": -11.5, "asymmetry": 0.66, "Vzz_axis": "at 90° to its shortest bond (to Sn)", "isotope": "33S", "quadrupole_coupling_size_MHz": 19.3, "highest_NQR_line_MHz": 10.3}}}, "structure": {"cell": {"a": 3.867, "b": 12.964, "c": 9.737}, "sites": [["Ba", "4c", 0, 0.2484, 0.25], ["Sn", "4a", 0, 0, 0], ["S", "4c", 0, 0.9379, 0.25], ["S", "8f", 0, 0.368, 0.539]], "relaxed_in": "r²SCAN+rVV10", "starting_structure": "a calculated one from the Alexandria database"}, "ground_state": {"method": "r²SCAN+rVV10", "program": "dft", "energy_above_hull_meV_per_atom": 80, "magnetic_order": "none"}, "notes_on_the_results": {"notes": ["By Löwdin's projections, S1's p orbital along the axis of Vzz holds 1.33 electrons, and the two across it 1.69 each on average; S2's p orbital along the axis of Vzz holds 1.74 electrons, and the two across it 1.46 each on average. These counts move charge from anions to cations, so they compare only between sites with like neighbours, and to about 0.03 electron. In our tests such counts followed large changes of a gradient, but not always those of about 10%.", "Where the asymmetry is near 1, Vzz's sign and axis say little.", "The remaining notes are on the crystal's structure and ground state.", "The crystal lies 80 meV per atom above another structure of this formula, one from the Materials Project in space group Pnma.", "In r²SCAN+rVV10, a gap as narrow as this crystal's is often half the real one, or less."]}, "run_times": {"this_property": ["r²SCAN+rVV10 single point with electric field gradients (10 atoms, 160 k-points): 19 s on 4 vCPUs (Intel Xeon).", "r²SCAN+rVV10 single point (10 atoms, 160 k-points): 54 s on 4 vCPUs (Intel Xeon).", "Together these used 4.9 vCPU-minutes."]}}